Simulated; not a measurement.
{"formula": "ScAg3Al2", "space_group": "P6_3/mmc", "property": "plasma frequency and Fermi velocity", "method": {"name": "r²SCAN", "program": "The DFT code and BoltzTraP2 26.3.1", "known_error": "In our tests on 28 metals, its plasma frequencies missed the measured ones by 13% in the median and were mostly too high, most of all in the magnets Fe and FeSn, at 1.7 and 2.6 times the measured."}, "notes": ["BoltzTraP2 interpolated the bands from 3600 irreducible k-points. The sums over the Fermi surface are at 300 K, without spin–orbit coupling. The plasma frequency is Drude's, unscreened. All electrons are taken to have one mean free path λ, which isn't calculated. Correlations that make electrons heavier are left out."], "values": {"plasma_frequency_eV": 4.51, "rms_fermi_velocity_1e5_m_per_s": 5.99, "resistivity_times_mean_free_path_1e-16_ohm_m2": 16.6, "lowest_plasma_frequency_eV": 4.12, "highest_plasma_frequency_eV": 5.19, "resistivity_times_mean_free_path_along_best_axis_1e-16_ohm_m2": 13.9, "resistivity_times_mean_free_path_along_worst_axis_1e-16_ohm_m2": 18.4}, "structure": {"cell": {"a": 4.519, "c": 11.897}, "sites": [["Sc", "2b", 0, 0, 0.25], ["Ag", "2a", 0, 0, 0], ["Ag", "4f", "1/3", "2/3", 0.1194], ["Al", "4f", "1/3", "2/3", 0.6201]], "relaxed_in": "r²SCAN", "starting_structure": "a calculated one from the Alexandria database"}, "ground_state": {"method": "r²SCAN", "program": "dft", "energy_above_hull_meV_per_atom": 64, "magnetic_order": "none"}, "notes_on_the_results": {"notes": ["The plasma frequency is 4.12 eV in the ab plane and 5.19 along c, with a root mean square of 4.51. On their own k-mesh, these sums have 0.38 states per eV and atom at the Fermi level.", "The resistivity times λ is 18.4 × 10⁻¹⁶ Ω m² in the ab plane and 13.9 along c, with a harmonic mean of 16.6."]}, "run_times": {"this_property": ["r²SCAN single point with band energies (12 atoms, 324 k-points, bands at 42 k-points): 13 s on 4 vCPUs (AMD EPYC).", "r²SCAN single point with band energies, 14 runs (12 atoms, 324 k-points): from 9 s (bands at 108 k-points) to 33 s (bands at 320 k-points) on 16 vCPUs (AMD EPYC), summing to 4.8 min.", "BoltzTraP2, band interpolation and Boltzmann transport, 5 runs (12 atoms, 9 bands): from 10 s (42 irreducible k-points) to 28 s (1,386 irreducible k-points) on 4 vCPUs (AMD EPYC), summing to 71 s.", "BoltzTraP2, band interpolation and Boltzmann transport (12 atoms, 9 bands, 3,600 irreducible k-points): 2.4 min on 32 vCPUs (AMD EPYC).", "Together these used 2.7 vCPU-hours."]}}